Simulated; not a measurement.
{"formula": "Cs2AgMnCl5", "space_group": "Cmc2_1", "property": "relaxed structure and formation energy", "method": {"name": "r²SCAN+U+rVV10 (U = 1.7 eV on Mn)", "program": "dft", "known_error": "On oxides and halides with a U in our tests, it missed measured formation enthalpies by 0.03 eV per atom and volumes by 2% on average. Its competing phases and elements may have used any of our builds. Put on one zero, their energies agreed within 0.13 meV per atom in nine of ten, but about one magnetic run in fifty ended in another state."}, "notes": ["A learned potential took the relaxation's first steps, and DFT finished it. No distortion of lower symmetry was looked for, except any that an order of spins or orbitals brings, so the crystal may be unstable against one.", "The hull is built from a list of measured and predicted phases of these elements, in the same method. Most of those were relaxed by a learned potential and then loosely by DFT, which in a few left the potential's cell as it was.", "The energies of the metals with a U, and of O₂, F₂ and Cl₂, each have a shift that is fitted to measured formation enthalpies.", "A label such as Cs1 counts that element's sites, in the structure's order.", "The formation energy is relative to bcc Cs, fcc Ag, Mn's fitted energy and Cl₂'s fitted energy.", "Our list of phases has no other structure of this formula, so none was compared.", "Its gap is called direct or indirect in the zone of the magnetic cell, which is twice as large as the crystal's primitive cell and folds its bands.", "In our tests on five chlorides and bromides, the gap in r²SCAN with a U was up to 1.5 eV too narrow.", "r²SCAN+U+rVV10 can choose the wrong magnetic order, or give one to a crystal that really has none."], "values": {"formation_energy_eV_per_atom": -1.686, "energy_above_hull_meV_per_atom": 64, "band_gap_eV": 3.63, "gap_is_direct": false, "least_direct_gap_eV": 3.67, "density_g_per_cm3": 3.73, "volume_Å3_per_atom": 29.97, "magnetic_order": "antiferromagnetic", "kind_of_order_is_decided_in_this_method": true, "net_moment_μB_per_formula_unit": 0.0, "dimensions_of_bonding": 3, "is_polar": true, "nearest_neighbours_Å": {"Mn–Cl": 2.43, "Ag–Cl": 2.51, "Cs–Cl": 3.32}, "neighbours": {"Cs1 and Cs2": "8 Cl at 3.32 to 3.82 Å [more Cl from 4.37 Å]", "Ag": "5 Cl (1 at 2.51, 2 at 2.74 and 2 at 2.87 Å) [distorted AgCl₅ square pyramid]", "Mn": "5 Cl at 2.43 to 2.62 Å [MnCl₅ trigonal bipyramid]", "Cl1": "2 Mn at 2.49 Å (119° apart) and 2 Cs at 3.76 and 3.82 Å", "Cl2 and Cl3": "1 Mn at 2.48 to 2.62 Å, 2 Ag at 2.74 to 2.87 Å and 3 Cs at 3.50 to 3.65 Å", "Cl4": "1 Ag at 2.51 Å and 4 Cs (2 at 3.32 and 2 at 3.36 Å)", "Cl5": "1 Mn at 2.43 Å and 4 Cs (2 at 3.40 and 2 at 3.43 Å)"}, "shortest_distances_of_other_pairs_Å": {"Ag–Mn": 3.39}, "lowest_mixture_of_other_formulas": [{"formula": "CsMnCl3", "space_group": "R-3m", "share_of_atoms": 0.556, "formation_energy_eV_per_atom": -1.982, "structure_is_from": "the Materials Project"}, {"formula": "CsAgCl2", "space_group": "Cmcm", "share_of_atoms": 0.444, "formation_energy_eV_per_atom": -1.462, "structure_is_from": "the Materials Project"}], "energy_above_that_mixture_meV_per_atom": 64}, "structure": {"cell": {"a": 4.292, "b": 18.956, "c": 13.262}, "sites": [["Cs", "4a", 0, 0.1162, 0], ["Cs", "4a", 0, 0.1285, 0.3823], ["Ag", "4a", 0, 0.2284, 0.7039], ["Mn", "4a", 0, 0.4077, 0.169], ["Cl", "4a", 0, 0.0451, 0.7355], ["Cl", "4a", 0, 0.2986, 0.0653], ["Cl", "4a", 0, 0.3155, 0.316], ["Cl", "4a", 0, 0.3604, 0.692], ["Cl", "4a", 0, 0.4776, 0.0156]], "relaxed_in": "r²SCAN+U+rVV10 (U = 1.7 eV on Mn)", "before_relaxation": {"source": "a calculated one from the Alexandria database", "space_group": "Cmc2_1", "cell": {"a": 4.499, "b": 19.681, "c": 13.391}, "sites": [["Cs", "4a", 0, 0.1186, 0], ["Cs", "4a", 0, 0.121, 0.3733], ["Ag", "4a", 0, 0.2205, 0.711], ["Mn", "4a", 0, 0.4057, 0.1517], ["Cl", "4a", 0, 0.0545, 0.7126], ["Cl", "4a", 0, 0.3045, 0.0505], ["Cl", "4a", 0, 0.3229, 0.3062], ["Cl", "4a", 0, 0.3475, 0.6881], ["Cl", "4a", 0, 0.4818, 0.0088]]}}, "notes_on_the_results": {"notes": ["Through its 5 Cl, Ag shares edges with 2 Ag and 2 Mn. Through its 5 Cl, Mn shares edges with 2 Ag, and corners with 2 Mn (Mn–Cl–Mn 119°). That count leaves out Cs.", "Occupations of the d shells' natural orbitals, out of 1 for each spin, with U = 1.7 eV on Mn: Mn, majority 1.00 × 3, 0.99 × 2 and minority 0.10, 0.05 × 2, 0.03 × 2."]}, "run_times": {"relaxation_and_ground_state": ["The learned potential PET-OMat, first guess at the structure, which DFT may not use (18 atoms): 7 s on 4 vCPUs (AMD EPYC).", "r²SCAN+U+rVV10 single point, 5 runs (18 atoms, spin-polarised): from 33 s (20 k-points, light settings) to 69 s (20 k-points) on 4 vCPUs (Intel Xeon), summing to 4.1 min.", "r²SCAN+U+rVV10 single point, 9 runs (spin-polarised): from 16 s (18 atoms, 20 k-points, light settings) to 2.9 min (36 atoms, 40 k-points) on 16 vCPUs (Intel Xeon), summing to 6.9 min.", "r²SCAN+U+rVV10 relaxation (18 atoms, 20 k-points, spin-polarised, 7 steps): 46 s on 16 vCPUs (Intel Xeon).", "r²SCAN+U+rVV10 single point with band energies, 2 runs (36 atoms, 40 k-points, spin-polarised): 2.5 min (bands at 10 k-points) and 5.8 min (bands at 55 k-points) on 16 vCPUs (Intel Xeon).", "Together these used 4.5 vCPU-hours."]}}